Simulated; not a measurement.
{"formula": "LiSbP2O7", "space_group": "P2_1", "property": "Bader charges", "method": {"name": "r²SCAN, with Bader's analysis of the density", "program": "our DFT code", "known_error": "In our tests on over 100 crystals, our DFT code's and VASP's mean charges of an element differed by 0.01 e in the median, and by about 0.3 e at most, in perchlorates, where our DFT code's match a calculation with all the electrons."}, "notes": ["Sites are numbered by element in the order of the structure's list, and are given only where an element's atoms differ by 0.05 e or more.", "A Bader charge is not an oxidation state: in a salt it's usually smaller, and in an alloy it also counts how the atoms share the space.", "Our own script averages the atoms' charges, and gives any maximum of the density on a bond between two like atoms of a non-metal or metalloid to those atoms.", "The values leave out spin–orbit coupling.", "The remaining notes are on the crystal's structure and ground state.", "The gap in r²SCAN is typically 20 to 30% too narrow, by our tests."], "caution": "The crystal's structure or ground state is in some doubt; see the notes after the results.", "structure": {"cell": {"a": 4.81, "b": 8.889, "c": 7.531, "beta": 104.48}, "sites": [["Li", "2a", 0.2049, 0, 0.1537], ["Sb", "2a", 0.1926, 0.3475, 0.2213], ["P", "2a", 0.2253, 0.0328, 0.5811], ["P", "2a", 0.4177, 0.668, 0.0793], ["O", "2a", 0.0735, 0.522, 0.3839], ["O", "2a", 0.2246, 0.0729, 0.3894], ["O", "2a", 0.2291, 0.5222, 0.0457], ["O", "2a", 0.24, 0.8081, 0.065], ["O", "2a", 0.3884, 0.885, 0.6505], ["O", "2a", 0.3804, 0.1643, 0.0461], ["O", "2a", 0.3964, 0.1632, 0.7114]], "relaxed_in": "r²SCAN", "starting_structure": "a calculated one from the Materials Project"}, "values": {"mean_charges_e": {"Li": 0.91, "Sb": 2.14, "P": 3.88, "O": -1.54}, "charges_of_unlike_sites_e": {"O1": -1.5, "O2": -1.57, "O3": -1.51, "O4": -1.57, "O5": -1.49, "O6": -1.55, "O7": -1.61}, "mean_basin_volumes_Å3": {"Li": 3.3, "Sb": 17.6, "P": 2.9, "O": 17.3}}, "ground_state": {"method": "r²SCAN", "program": "our DFT code", "energy_above_hull_meV_per_atom": 37, "magnetic_order": "none"}, "notes_on_the_results": {"notes": ["The basins leave out 5% of the cell, where the density is under 0.001 electrons per bohr³.", "The remaining notes are on the crystal's structure and ground state.", "Another structure of this formula, one from the Materials Project in space group P2_1/c, lies 9 meV per atom below the crystal."]}, "run_times": {"this_property": ["Our DFT code, r²SCAN single point with Bader charges (22 atoms, 144 k-points): 27 s on 16 vCPUs (Intel Xeon)."]}}